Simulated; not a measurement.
{"formula": "K3CuF7", "space_group": "P4/mbm", "property": "orbital make-up of the electronic states", "method": {"name": "r²SCAN, with Löwdin's projections of the states", "program": "our DFT code", "known_error": "In our tests on 61 crystals, our DFT code and VASP agreed within 0.05 eV on a centre and 1 point on a share nine times in ten, but another choice of orbitals often changes a share by 10 to 60% of itself, and typically moves a centre by 0.1 eV, or by 0.3 for an early metal's d and 0.7 for a metal's p."}, "notes": ["Our DFT code projects the states on free atoms' orbitals, made orthogonal by Löwdin's method, and our own script averages over energy, so counts and shares are approximate.", "A shell's centre is the mean energy of the middle 80% of its filled states, over all its element's atoms, and its marks are the means around their 10% and 90% points. Its count includes its share of the bonds, so a formally empty shell has one too.", "What a shell has below the lowest energy that is counted, as in the 2s bands of N, O and F, is left out, so its count can be short.", "Energies are from the Fermi level, and states are counted down to −12 eV, or −17 for K 3p. A shell may have gaps between its marks, so its centre is a mean and needn't be a level. Weight in a distant band can pull a mark far out, and the centre too.", "Densities of states are of both spins, and are converged to about 5%, except beside narrow peaks and in dips. Those at the Fermi level are averaged over about 0.1 eV, so beside a steep edge they take in its tail.", "The empty d shell of K isn't projected on, though those of Ca, Sr and Ba are. So the other atoms' figures take in part of that weight, and can read up to about a fifth higher than they would beside one of those three.", "The rest of the states lies in shells that aren't named, such as most elements' outer s, or in no orbital, as between the atoms. Most metals' empty p shells aren't projected on, so their neighbours' counts and shares take in part of that weight.", "The remaining notes are on the crystal's structure and ground state.", "Without a U, r²SCAN can turn an insulating oxide or halide with moments into a metal.", "r²SCAN can give a metal moments that are too large, or that the real one lacks, and can choose the wrong order."], "caution": "The crystal's structure or ground state is in some doubt; see the notes after the results.", "values": {"filled_shells": {"K 3p": {"electrons_per_atom": 6.0, "centre_eV": -10.06, "lower_mark_eV": -10.5, "upper_mark_eV": -9.8}, "Cu 3d": {"electrons_per_atom": 8.6, "centre_eV": -4.53, "lower_mark_eV": -6.1, "upper_mark_eV": -1.6}, "F 2p": {"electrons_per_atom": 5.6, "centre_eV": -2.17, "lower_mark_eV": -4.8, "upper_mark_eV": -0.4}}, "states_at_the_fermi_level_per_eV_per_atom": 0.61, "mean_states_per_eV_per_atom_in_ranges_from_the_fermi_level": {"−1.5 to 0 eV": 0.76, "−0.3 to 0 eV": 1.0, "0 to 0.3 eV": 0.32, "0 to 1.5 eV": 0.19}, "shares_at_the_fermi_level_percent": {"F 2p": 79, "Cu 3d": 19, "the rest": 2}, "states_at_the_fermi_level_per_eV_per_atom_of_its_element": {"Cu 3d": 1.25, "F 2p": 0.76}}, "structure": {"cell": {"a": 7.608, "c": 5.705}, "sites": [["K", "2a", 0, 0, 0], ["K", "4h", 0.1816, 0.6816, 0.5], ["Cu", "2d", 0, 0.5, 0], ["F", "2b", 0, 0, 0.5], ["F", "4g", 0.164, 0.664, 0], ["F", "8k", 0.3803, 0.8803, 0.2341]], "relaxed_in": "r²SCAN", "starting_structure": "a calculated one from the Alexandria database"}, "ground_state": {"method": "r²SCAN", "program": "our DFT code", "energy_above_hull_meV_per_atom": 17, "magnetic_order": "ferrimagnetic", "kind_of_order_is_decided_in_this_method": false}, "notes_on_the_results": {"notes": ["Within 1.5 eV of the Fermi level the density of states, per eV and atom and averaged over about 0.1 eV, is highest (2.25) at the lower end of that range. Unaveraged, it is under 0.002, as in a gap or a very light band, from about +0.13 to +0.77 eV.", "The remaining notes are on the crystal's structure and ground state.", "The magnetic order is undecided, since the lowest states are too close to rank with confidence.", "The ground state's Fermi level lies about 0.1 eV below a gap of about 0.7 eV, with 2 holes between them for every 22 atoms."]}, "run_times": {"this_property": ["Our DFT code, r²SCAN single point with density of states (22 atoms, 150 k-points, 972-point k-mesh for the density of states, spin-polarised): 79 s on 16 vCPUs (AMD EPYC)."]}}